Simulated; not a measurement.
{"formula": "Ti3V3Pt2", "space_group": "Pmm2", "property": "altermagnetism and spin splitting", "method": {"name": "r²SCAN", "program": "dft", "known_error": "Its classing of a given order agreed with a second analysis for all 137 antiferromagnets in our tests, so it is as sure as the calculated order and structure."}, "notes": ["The values leave out spin–orbit coupling."], "caution": "The crystal's structure or ground state is in some doubt; see the notes after the results.", "values": {"is_altermagnet": false, "largest_spin_moment_within_a_sphere_μB": 0.92}, "structure": {"cell": {"a": 4.878, "b": 4.916, "c": 4.916}, "sites": [["Ti", "1a", 0, 0, 0], ["Ti", "2h", 0.5, 0.2521, 0.257], ["V", "1a", 0, 0, 0.5071], ["V", "2f", 0.2494, 0.5, 0.7526], ["Pt", "1b", 0, 0.5, 0.2538], ["Pt", "1c", 0.5, 0, 0.756]], "relaxed_in": "r²SCAN", "starting_structure": "a calculated one from the Open Quantum Materials Database"}, "ground_state": {"method": "r²SCAN", "program": "dft", "energy_above_hull_meV_per_atom": 6, "magnetic_order": "antiferromagnetic"}, "notes_on_the_results": {"notes": ["In the calculated order, spins are opposed in all of the V1–V1 pairs at 4.88 Å and in half at 4.92 Å. An element's sites are numbered as they come in the structure. The real crystal's pattern can be another.", "It isn't an altermagnet, since a translation takes one spin's atoms to the other's, which makes the two spins' bands the same at every k-point. None of the orders that were searched is one.", "The remaining notes are on the crystal's structure and ground state.", "The crystal lies 6 meV per atom above another structure of this formula, one from OQMD in space group R32.", "Only some starts reach its moments, and DFT often gives such a metal moments that the real one lacks, so this one's may not be real."]}}